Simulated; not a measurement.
{"series": "Permittivity and gap: rutile TiO₂ with n times 2 N for O and 1 O vacancy, in the lowest arrangement found, stress-free", "what_changes": "the share", "about": "These values are gathered from the members' own records, and the series may have further members that aren't given here. A pair of members is compared in the methods that have both. The methods disagree on it if two put it in opposite orders, each by more than any stated margin, and it's otherwise too close to tell if one is within that margin. Signs are counted likewise. A percentage is null where the mean size is within the margin. Agreement between methods doesn't show that they're right.", "quantities": [{"quantity": "1000 over the mean static permittivity", "methods_and_checks": [{"for": ["n = 0"], "about": "DFT in VASP at 0 K, in small ordered cells, from structures that the learned potential PET-MAD proposed. Each functional has its own relaxations. A ferroelectric cell's permittivity is that of one frozen domain. So a dopant or strain that makes it more polar can lower it here, and yet raise it at room temperature, by bringing the Curie point nearer. No such permittivity has a check against measurements. Of the checks against measurements that bear on such cells, r²SCAN+rVV10 passed 1 and missed 2, as the members' records say. Undoped rutile TiO₂ is much too soft here. Its permittivity in r²SCAN+rVV10 is about 270 along a and 440 along c, against a measured 90 and 167 at room temperature, and 115 and 251 at 4 K (Samara and Peercy). So it probably turns polar too readily with strain or dopants. In PBEsol even the stress-free crystal distorts, by its vibration at (½, ½, ¼), which the real one doesn't."}, {"for": ["n = 1 in 16 formula units, Ti₁₆O₂₉N₂", "n = 1 in 8 formula units, Ti₈O₁₃N₂"], "about": "DFT in VASP at 0 K, in small ordered cells, from structures that the learned potential PET-MAD proposed. Each functional has its own relaxations. A ferroelectric cell's permittivity is that of one frozen domain. So a dopant or strain that makes it more polar can lower it here, and yet raise it at room temperature, by bringing the Curie point nearer. No such permittivity has a check against measurements. Of the checks against measurements that bear on such cells, r²SCAN+rVV10 passed 1 and missed 3, as the members' records say. It missed the check of changes with doping and alloying. A doped cell is one arrangement in one shape of cell, either of which can decide the sign of a change. Undoped rutile TiO₂ is much too soft here. Its permittivity in r²SCAN+rVV10 is about 270 along a and 440 along c, against a measured 90 and 167 at room temperature, and 115 and 251 at 4 K (Samara and Peercy). So it probably turns polar too readily with strain or dopants. In PBEsol even the stress-free crystal distorts, by its vibration at (½, ½, ¼), which the real one doesn't."}], "members": [{"member": "n = 0", "note": "Its own record lists a doubt.", "r²SCAN+rVV10": 3.1, "PBEsol": 2.1, "LDA": 4.1}, {"member": "n = 1 in 16 formula units, Ti₁₆O₂₉N₂", "note": "By formal charges, its ions' shifts give a polarisation in µC/cm² of 9.8 in r²SCAN+rVV10, 12.8 in PBEsol and 7.3 in the LDA. Its own record lists a doubt.", "r²SCAN+rVV10": 4.4, "PBEsol": 4.4, "LDA": 4.5}, {"member": "n = 1 in 8 formula units, Ti₈O₁₃N₂", "note": "By formal charges, its ions' shifts give a polarisation in µC/cm² of 7.8 in r²SCAN+rVV10, 8.4 in PBEsol and 7.2 in the LDA.", "r²SCAN+rVV10": 14.8, "PBEsol": 12.8, "LDA": 15.3}], "agreement": {"margin": 0.4, "all methods": {"on_each_member's_sign": {"agree": 3, "disagree": 0}, "on_each_pair's_order": {"agree": 2, "disagree": 0, "too_close_to_tell": 1}}, "PBEsol against r²SCAN+rVV10": {"on_each_member's_sign": {"agree": 3, "disagree": 0}, "on_each_pair's_order": {"agree": 3, "disagree": 0}, "mean_difference": -1.0, "mean_absolute_difference_as_percent_of_the_mean_size": 13.5, "mean_absolute_difference_in_changes_between_members_as_percent_of_their_mean_size": 17.1}, "LDA against r²SCAN+rVV10": {"on_each_member's_sign": {"agree": 3, "disagree": 0}, "on_each_pair's_order": {"agree": 2, "disagree": 0, "too_close_to_tell": 1}, "mean_difference": 0.533, "mean_absolute_difference_as_percent_of_the_mean_size": 7.2, "mean_absolute_difference_in_changes_between_members_as_percent_of_their_mean_size": 7.7}}}, {"quantity": "the permittivity between fields of ±1 MV/cm along the most polarisable axis", "methods_and_checks": [{"for": ["n = 0"], "about": "DFT in VASP at 0 K, in small ordered cells, from structures that the learned potential PET-MAD proposed. Each functional has its own relaxations. Of the checks against measurements that bear on such cells, r²SCAN+rVV10 passed none and missed 1, as the members' records say."}, {"for": ["n = 1 in 16 formula units, Ti₁₆O₂₉N₂", "n = 1 in 8 formula units, Ti₈O₁₃N₂"], "about": "DFT in VASP at 0 K, in small ordered cells, from structures that the learned potential PET-MAD proposed. Each functional has its own relaxations. Of the checks against measurements that bear on such cells, r²SCAN+rVV10 passed none and missed 1, as the members' records say. A doped cell is one arrangement in one shape of cell, either of which can decide the sign of a change."}], "members": [{"member": "n = 0", "note": "Its own record lists a doubt.", "r²SCAN+rVV10": 304.0, "PBEsol": 415.0, "LDA": 272.0}, {"member": "n = 1 in 16 formula units, Ti₁₆O₂₉N₂", "note": "The field switches it in PBEsol. Its own record lists a doubt.", "r²SCAN+rVV10": 263.0, "PBEsol": 328.0, "LDA": 238.0}, {"member": "n = 1 in 8 formula units, Ti₈O₁₃N₂", "r²SCAN+rVV10": 85.6, "PBEsol": 101.0, "LDA": 82.7}], "agreement": {"margin": 8.2, "all methods": {"on_each_member's_sign": {"agree": 3, "disagree": 0}, "on_each_pair's_order": {"agree": 3, "disagree": 0}}, "PBEsol against r²SCAN+rVV10": {"on_each_member's_sign": {"agree": 3, "disagree": 0}, "on_each_pair's_order": {"agree": 3, "disagree": 0}, "mean_difference": 63.8, "mean_absolute_difference_as_percent_of_the_mean_size": 29.3, "mean_absolute_difference_in_changes_between_members_as_percent_of_their_mean_size": 43.8}, "LDA against r²SCAN+rVV10": {"on_each_member's_sign": {"agree": 3, "disagree": 0}, "on_each_pair's_order": {"agree": 3, "disagree": 0}, "mean_difference": -20.0, "mean_absolute_difference_as_percent_of_the_mean_size": 9.2, "mean_absolute_difference_in_changes_between_members_as_percent_of_their_mean_size": 13.3}}}, {"quantity": "the gap, in eV", "methods_and_checks": [{"for": ["n = 0"], "about": "DFT in VASP at 0 K, in small ordered cells, from structures that the learned potential PET-MAD proposed. Each functional has its own relaxations, but for the hybrids and any G₀W₀, which are on the r²SCAN+rVV10 structures. Of the checks against measurements that bear on such cells, HSE06 passed 1 and missed none, as the members' records say."}, {"for": ["n = 1 in 16 formula units, Ti₁₆O₂₉N₂", "n = 1 in 8 formula units, Ti₈O₁₃N₂"], "about": "DFT in VASP at 0 K, in small ordered cells, from structures that the learned potential PET-MAD proposed. Each functional has its own relaxations, but for the hybrids and any G₀W₀, which are on the r²SCAN+rVV10 structures. Of the checks against measurements that bear on such cells, HSE06 passed 1 and missed none, as the members' records say. A doped cell is one arrangement in one shape of cell, either of which can decide the sign of a change."}], "members": [{"member": "n = 0", "note": "Its own record lists a doubt.", "r²SCAN+rVV10": 2.21, "PBEsol": 1.87, "LDA": 1.84, "HSE06": 3.4, "dielectric-dependent hybrid": 3.0, "G₀W₀": 3.56}, {"member": "n = 1 in 16 formula units, Ti₁₆O₂₉N₂", "note": "Its own record lists a doubt.", "r²SCAN+rVV10": 2.14, "PBEsol": 1.84, "LDA": 1.74, "HSE06": 3.21, "dielectric-dependent hybrid": 2.92}, {"member": "n = 1 in 8 formula units, Ti₈O₁₃N₂", "r²SCAN+rVV10": 2.2, "PBEsol": 1.85, "LDA": 1.84, "HSE06": 3.3, "dielectric-dependent hybrid": 3.03}], "agreement": {"margin": 0.02, "all methods": {"on_each_member's_sign": {"agree": 3, "disagree": 0}, "on_each_pair's_order": {"agree": 1, "disagree": 1, "too_close_to_tell": 1}}, "PBEsol against r²SCAN+rVV10": {"on_each_member's_sign": {"agree": 3, "disagree": 0}, "on_each_pair's_order": {"agree": 1, "disagree": 0, "too_close_to_tell": 2}, "mean_difference": -0.33, "mean_absolute_difference_as_percent_of_the_mean_size": 15.1, "mean_absolute_difference_in_changes_between_members_as_percent_of_their_mean_size": 71.4}, "LDA against r²SCAN+rVV10": {"on_each_member's_sign": {"agree": 3, "disagree": 0}, "on_each_pair's_order": {"agree": 2, "disagree": 0, "too_close_to_tell": 1}, "mean_difference": -0.377, "mean_absolute_difference_as_percent_of_the_mean_size": 17.3, "mean_absolute_difference_in_changes_between_members_as_percent_of_their_mean_size": 57.1}, "HSE06 against r²SCAN+rVV10": {"on_each_member's_sign": {"agree": 3, "disagree": 0}, "on_each_pair's_order": {"agree": 2, "disagree": 0, "too_close_to_tell": 1}, "mean_difference": 1.12, "mean_absolute_difference_as_percent_of_the_mean_size": 51.3, "mean_absolute_difference_in_changes_between_members_as_percent_of_their_mean_size": 171.4}, "dielectric-dependent hybrid against r²SCAN+rVV10": {"on_each_member's_sign": {"agree": 3, "disagree": 0}, "on_each_pair's_order": {"agree": 2, "disagree": 0, "too_close_to_tell": 1}, "mean_difference": 0.8, "mean_absolute_difference_as_percent_of_the_mean_size": 36.6, "mean_absolute_difference_in_changes_between_members_as_percent_of_their_mean_size": 71.4}}}]}